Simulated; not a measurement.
{"formula": "KSb", "space_group": "P2_1/c", "property": "point defect", "of": {"defect": "Ge on Sb's site", "site": ["Sb", "4e", 0.3207, 0.5995, 0.2869]}, "method": {"name": "HSE06 supercell at one k-point, with the atoms held where r²SCAN+rVV10 left them after a search in PBEsol, and corrected for its size", "program": "VASP 6.6.1, with our DFT code for the band gap and the permittivities, and pydefect 0.10.1 for the correction"}, "notes": ["Charges from +1 to −1 were calculated, in a supercell of 48 atoms whose images lie 10.0 Å apart. There, at one mean-value k-point, away from Γ, VASP relaxed eleven defect structures with PBEsol, and then, with r²SCAN+rVV10, the best at each charge that the defect held. A relaxation stops, often at its first step in the second functional, once it is predicted to gain under 4 meV more in the first or 8 meV in the second, and that gain is counted. One that runs out of steps may have up to 50 meV left. The size correction (after Kumagai and Oba) uses a static permittivity of 8.4 to 12.5 by axis. Of two sites it is on the one that is lowest at a charge of −1, by 0.00 eV in PBEsol. Its other charges were started only there, and on another site its levels may differ.", "Only the nearest neighbours are listed, so longer bonds may be left out.", "The remaining notes are on the crystal's structure and ground state.", "Without spin–orbit coupling, a narrow gap in r²SCAN+rVV10 of a compound of Sb, Te, Hg or Tl can be too wide as well as too narrow."], "caution": "The crystal's structure or ground state is in some doubt; see the notes after the results.", "structure": {"cell": {"a": 7.149, "b": 6.932, "c": 13.352, "beta": 115.02}, "sites": [["K", "4e", 0.2205, 0.0992, 0.3313], ["K", "4e", 0.2403, 0.6675, 0.5325], ["Sb", "4e", 0.3175, 0.1677, 0.6217], ["Sb", "4e", 0.3207, 0.5995, 0.2869]], "relaxed_in": "r²SCAN+rVV10", "starting_structure": "a measured one from the Crystallography Open Database"}, "values": {"host_band_gap_eV": 1.23, "stable_charges": [1, 0, -1], "transition_levels": [{"charges": "+1/0", "above_valence_band_eV": 0.29, "below_conduction_band_eV": 0.94}, {"charges": "0/-1", "above_valence_band_eV": 0.88, "below_conduction_band_eV": 0.35}]}, "ground_state": {"method": "r²SCAN+rVV10", "program": "our DFT code", "energy_above_hull_meV_per_atom": 0, "magnetic_order": "none"}, "notes_on_the_results": {"notes": ["VASP then ran HSE06 on three of the defect's structures and on the perfect cell, with the atoms held. Those are the states that were stable in r²SCAN or might become so, and the hybrid hasn't tested any other charge. The valence-band top is the perfect cell's highest level, moved by r²SCAN's step from its k-point to the true top, and the gap of 1.2 eV is HSE06's by our DFT code. These values leave out spin–orbit coupling, which narrows the ground state's gap by 0.03 eV.", "As the Fermi level rises through the gap, the defect's charge goes from +1 to 0, then −1. (+1/0) lies 0.29 eV above the valence-band top and 0.94 eV below the conduction-band bottom. (0/−1) lies 0.88 eV above the valence-band top and 0.35 eV below the conduction-band bottom.", "Counting from the valence-band top, the study from r²SCAN+rVV10's energies, in the same gap, has (+1/0) at 0.13 eV; (0/−1) at 0.80 eV.", "At a charge of −1, it has 2 Sb at 2.70 to 2.74 Å, where Sb had 2 Sb at 2.86 Å. At a charge of 0, with one unpaired electron and 56% of the atoms' spin on one Ge, it has 2 Sb at 2.72 Å, where Sb had 2 Sb at 2.86 Å. At a charge of +1, it has 3 Sb at 2.69 to 2.94 Å and 1 K at 3.26 Å, where Sb had 2 Sb at 2.86 Å, and lies 1.0 Å off the site, and one Sb atom has moved 0.9 Å towards the defect's site.", "The remaining notes are on the crystal's structure and ground state.", "Learned potentials relaxed some other structures of this formula and put them higher, and DFT didn't calculate them, so one may still be lower."], "on_the_method": {"known_error": "Only two deep acceptors' levels were checked, which were 0.06 and 0.13 eV deeper than measured."}}, "run_times": {"this_property": ["Our DFT code, r²SCAN single point (16 atoms, 18 k-points): 23 s on 4 vCPUs (Intel Xeon).", "Our DFT code, r²SCAN single point (16 atoms, 72 k-points): 11 s on 16 vCPUs (AMD EPYC).", "Our DFT code, r²SCAN single point with band energies, 3 runs (16 atoms, 48 k-points): from 7 s (bands at 33 k-points) to 18 s (bands at 91 k-points) on 16 vCPUs (AMD EPYC), summing to 34 s.", "Our DFT code, HSE06 single point with band energies (16 atoms, 24 k-points, bands at 4 k-points): 3.6 min on 32 vCPUs (AMD EPYC).", "Our DFT code, r²SCAN single point with band energies (16 atoms, 36 k-points, bands at 4 k-points): 18 s on 4 vCPUs (AMD EPYC).", "Our DFT code, r²SCAN DFPT Γ-point phonons, permittivity and Born charges with their ground state (16 atoms, 48 k-points, further k-points of its own for the field's response): 3.0 min on 16 vCPUs (AMD EPYC).", "pydefect, finite-size charge corrections, 12 runs: 2 to 4 s each on 4 vCPUs (AMD EPYC), summing to 30 s.", "Its runs, timed or not, include those on the perfect crystal, and the semilocal search for the defect's structures."]}}